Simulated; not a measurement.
{"formula": "La5Sn2OSe", "space_group": "P4/mmm", "property": "orbital make-up of the electronic states", "method": {"name": "r²SCAN+rVV10, with Löwdin's projections of the states", "program": "our DFT code", "known_error": "In our tests on 61 crystals, our DFT code and VASP agreed within 0.05 eV on a centre and 1 point on a share nine times in ten, but another choice of orbitals often changes a share by 10 to 60% of itself, and typically moves a centre by 0.1 eV, or by 0.3 for an early metal's d and 0.7 for a metal's p."}, "notes": ["Our DFT code projects the states on free atoms' orbitals, made orthogonal by Löwdin's method, and our own script averages over energy, so counts and shares are approximate.", "A shell's centre is the mean energy of the middle 80% of its filled states, over all its element's atoms, and its marks are the means around their 10% and 90% points. Its count includes its share of the bonds, so a formally empty shell has one too.", "What a shell has below the lowest energy that is counted, as in the 2s bands of N, O and F, is left out, so its count can be short.", "Energies are from the Fermi level, and states are counted down to −12 eV, or −17 for Sn 5s. A shell may have gaps between its marks, so its centre is a mean and needn't be a level. Weight in a distant band can pull a mark far out, and the centre too.", "Densities of states are of both spins, and are converged to about 5%, except beside narrow peaks and in dips. Those at the Fermi level are averaged over about 0.1 eV, so beside a steep edge they take in its tail.", "The rest of the states lies in shells that aren't named, such as most elements' outer s, or in no orbital, as between the atoms. Most metals' empty p shells aren't projected on, so their neighbours' counts and shares take in part of that weight.", "The d shell of La is wide enough to take in part of the neighbours' states, so its weight in the filled states and at the Fermi level can be too high.", "The f shell of La is empty in the free atom, so its count is mixed in from other states, and its weight in the filled states and at the Fermi level depends much on the projection.", "These states are calculated without spin–orbit coupling, which would split Se 4p and Sn 5p."], "caution": "The crystal's structure or ground state is in some doubt; see the notes after the results.", "values": {"filled_shells": {"La 5d": {"electrons_per_atom": 1.9, "centre_eV": -2.06, "lower_mark_eV": -6.1, "upper_mark_eV": -0.2}, "La 4f": {"electrons_per_atom": 0.2, "centre_eV": -2.19, "lower_mark_eV": -5.6, "upper_mark_eV": -0.2}, "Sn 5s": {"electrons_per_atom": 1.4, "centre_eV": -6.96, "lower_mark_eV": -7.3, "upper_mark_eV": -6.2}, "Sn 5p": {"electrons_per_atom": 3.0, "centre_eV": -1.63, "lower_mark_eV": -2.4, "upper_mark_eV": -0.9}, "O 2p": {"electrons_per_atom": 4.6, "centre_eV": -5.5, "lower_mark_eV": -6.4, "upper_mark_eV": -4.2}, "Se 4p": {"electrons_per_atom": 4.5, "centre_eV": -4.04, "lower_mark_eV": -4.5, "upper_mark_eV": -3.7}}, "states_at_the_fermi_level_per_eV_per_atom": 0.61, "mean_states_per_eV_per_atom_in_ranges_from_the_fermi_level": {"−1.5 to 0 eV": 0.6, "−0.3 to 0 eV": 0.69, "0 to 0.3 eV": 0.63, "0 to 1.5 eV": 1.82}, "shares_at_the_fermi_level_percent": {"La 5d": 80, "La 4f": 9, "Sn 5p": 6, "Se 4p": 1, "the rest": 4}, "states_at_the_fermi_level_per_eV_per_atom_of_its_element": {"La 5d": 0.88, "La 4f": 0.1, "Sn 5s": 0.004, "Sn 5p": 0.18, "O 2p": 0.014, "Se 4p": 0.031}}, "structure": {"cell": {"a": 4.742, "c": 11.916}, "sites": [["La", "1a", 0, 0, 0], ["La", "2e", 0, 0.5, 0.5], ["La", "2h", 0.5, 0.5, 0.2437], ["Sn", "2g", 0, 0, 0.2852], ["O", "1d", 0.5, 0.5, 0.5], ["Se", "1c", 0.5, 0.5, 0]], "relaxed_in": "r²SCAN+rVV10", "starting_structure": "a calculated one from the Alexandria database"}, "ground_state": {"method": "r²SCAN+rVV10", "program": "our DFT code", "energy_above_hull_meV_per_atom": 84, "magnetic_order": "ferromagnetic", "kind_of_order_is_decided_in_this_method": false}, "notes_on_the_results": {"notes": ["Within 1.5 eV of the Fermi level the density of states, per eV and atom and averaged over about 0.1 eV, is highest (5.39) at +1.20 eV. It stays above half of that from +1.02 to +1.38 eV. Within 1.5 eV of the Fermi level it is lowest (0.13) at −0.70 eV.", "The remaining notes are on the crystal's structure and ground state.", "The magnetic order is undecided, since the lowest states are too close to rank with confidence. DFT often gives a metal weak moments that the real one lacks, so this one's may not be real."]}, "run_times": {"this_property": ["Our DFT code, r²SCAN+rVV10 single point with density of states, 2 runs (9 atoms, 1,176-point k-mesh for the density of states, spin-polarised): 48 s (192 k-points) and 74 s (605 k-points) on 16 vCPUs (AMD EPYC)."]}}